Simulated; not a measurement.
{"formula": "YOF", "space_group": "R-3m", "property": "point defect", "of": {"defect": "interstitial Fe"}, "method": {"name": "HSE06 supercell at one k-point, with the atoms relaxed from where r²SCAN left them after a search in PBEsol, and corrected for its size, with r²SCAN's changes of energy in a larger supercell of 132 atoms", "program": "VASP 6.6.1, with our DFT code for the band gap and the permittivities, and pydefect 0.10.1 for the correction", "known_error": "Twelve levels of V to Ni in five semiconductors, none an oxide or halide, lay 0.2 eV too near the valence band on average and up to 0.75; those tests had no larger supercell and no relaxation in the hybrid. This method failed a later check on impurities of many sorts, though it would have passed without the cases in Ge. It missed 11 of 52 measured levels, and we allowed at most a fifth. With each missed one put at a band edge, it was off by 17% of the gap on average, and a guess of mid-gap by 24%. That leaves out 54 more, which it hadn't settled or hadn't been run for. Of the 33 in hosts other than Ge it missed 2, and was off by 9%, against that guess's 24%."}, "notes": ["Charges from +4 to 0 were calculated, in a supercell of 66 atoms whose images lie 10.0 Å apart. There, at one mean-value k-point, away from Γ, VASP relaxed 26 defect structures with PBEsol, and then, with r²SCAN, the best at each charge that the defect held. A relaxation stops, often at its first step in the second functional, once it is predicted to gain under 4 meV more in the first or 8 meV in the second, and that gain is counted. One that runs out of steps may have up to 50 meV left. The size correction (after Kumagai and Oba) uses a static permittivity of 11.7 to 12.5 by axis.", "No charge more positive than +4 was calculated, though it may reach one, so a level may be missing. Only its likeliest places were calculated, so a lower one may have been missed. Only the nearest neighbours are listed, so longer bonds may be left out.", "The remaining notes are on the crystal's structure and ground state.", "The gap in r²SCAN is typically 20 to 30% too narrow, by our tests."], "caution": "Some of these results are doubtful; see the notes after them.", "structure": {"cell": {"a": 3.797, "c": 18.905}, "sites": [["Y", "6c", 0, 0, 0.2415], ["O", "6c", 0, 0, 0.1213], ["F", "6c", 0, 0, 0.3696]], "relaxed_in": "r²SCAN", "starting_structure": "a measured one from the Crystallography Open Database"}, "values": {"host_band_gap_eV": 6.64, "stable_charges": [4, 3, 2, 1, 0], "further_charges_may_be_stable": true, "transition_levels": [{"charges": "+4/+3", "above_valence_band_eV": 0.92, "below_conduction_band_eV": 5.72}, {"charges": "+3/+2", "above_valence_band_eV": 0.97, "below_conduction_band_eV": 5.68}, {"charges": "+2/+1", "above_valence_band_eV": 2.93, "below_conduction_band_eV": 3.71}, {"charges": "+1/0", "above_valence_band_eV": 5.88, "below_conduction_band_eV": 0.76}], "capture_of_a_carrier": {"charge_before": 2, "captures": "electron", "zero_phonon_line_eV": 3.71, "relaxation_energy_eV": 1.14, "mean_phonon_energy_meV": 56, "huang_rhys_factor": 20.5, "classical_barrier_to_nonradiative_capture_eV": 1.44, "emission_peak_if_radiative_eV": 2.56, "emission_width_at_300_K_eV": 0.67}}, "ground_state": {"method": "r²SCAN", "program": "our DFT code", "energy_above_hull_meV_per_atom": 0, "magnetic_order": "none"}, "notes_on_the_results": {"notes": ["VASP then relaxed the perfect cell and five of the defect's structures in HSE06, on the same lattice. The perfect cell's atoms moved by up to 0.01 Å, which gained 0.02 eV, and the defect's structures were given the same moves beforehand. The valence-band top is the perfect cell's highest level, moved by r²SCAN's step from its k-point to the true top, and the gap of 6.6 eV is HSE06's by our DFT code.", "With r²SCAN, VASP also relaxed the states that are stable or nearly so in a larger supercell, of 132 atoms whose images lie 12.8 Å apart, and corrected them likewise. That changed their energies by −0.26 eV at +4, −0.14 eV at +3, −0.07 eV at +2, −0.02 eV at +1 and +0.01 eV at 0. HSE06 wasn't run in that cell, and its energies at those charges are given the same changes. A still larger cell might move a level by up to as much again, either way.", "As the Fermi level rises through the gap, the defect's charge goes from +4 to +3, then +2, then +1, then 0. (+4/+3) lies 0.92 eV above the valence-band top and 5.72 eV below the conduction-band bottom. (+3/+2) lies 0.97 eV above the valence-band top and 5.68 eV below the conduction-band bottom. (+2/+1) lies 2.93 eV above the valence-band top and 3.71 eV below the conduction-band bottom. (+1/0) lies 5.88 eV above the valence-band top and 0.76 eV below the conduction-band bottom. No negative state was found to be stable in the gap.", "Counting from the valence-band top, the study from r²SCAN's energies, in the same gap, has (+4/+3) at 0.97 eV; (+3/+2) at 1.59 eV; (+2/+1) at 2.67 eV; (+1/0) at 5.45 eV.", "At a charge of +2, with four unpaired electrons and 90% of the atoms' spin on one Fe, it has 6 O at 2.19 to 2.24 Å and 2 F at 2.55 Å. At a charge of +1, with three unpaired electrons and 89% of the atoms' spin on one Fe, it has 6 O at 2.28 Å, 2 F at 2.51 Å and 6 Y at 2.73 Å. At a charge of +3, with one unpaired electron and 84% of the atoms' spin on one Fe, it has 6 O at 2.02 to 2.05 Å. At a charge of 0, with two unpaired electrons and 82% of the atoms' spin on one Fe, it has 6 O at 2.28 to 2.34 Å, 2 F at 2.64 to 2.71 Å and 6 Y at 2.68 Å. At a charge of +4, with four unpaired electrons and 87% of the atoms' spin on one Fe, it has 5 O at 1.84 to 2.16 Å.", "The defect's own relaxation in HSE06 gained 0.03 eV at +4, 0.02 eV at +3, 0.01 eV at +2, 0.01 eV at +1 and 0.01 eV at 0.", "At a charge of +2 the defect can capture an electron from the conduction-band bottom, which frees 3.71 eV. The atoms then move, by 2.0 amu^½ Å in mass-weighted distance, and give 1.14 eV to phonons, so the emission peaks at 2.56 eV. Of that relaxation, 0.49 eV is the correction for the cell's size, mostly for the ions' polarisation beyond it. The motion and its forces are only those within the cell. By the forces that set off that motion, the phonons' mean energy is 56 meV, and so the Huang–Rhys factor is 20. That makes the band 0.60 eV wide at half its height in the cold, and 0.67 eV at 300 K. The two states' parabolas cross 1.4 eV up, which is the classical barrier to capture without light. Any error in HSE06's gap passes into these energies. Stiff modes rule the phonons' mean energy, so the Huang–Rhys factor is a lower bound. This isn't the light of a transition within Fe's own d or f shells, which wasn't calculated. In our one test, HSE06 put the emission of C in GaN 0.6 eV too low.", "Where Fe has a partly filled d or f shell, its levels are less sure, since its starting structures and spins come from semilocal functionals, and a hybrid too can misplace such a shell. No run was made at a negative charge, since the search stops where PBEsol shows no level of the defect's own for more electrons, so such a state isn't ruled out.", "In r²SCAN another spin lay about as low at a charge of +3. The hybrid may not have been run with that spin, so such a charge may be more stable than it seems here.", "The charge +3 is stable by only 0.02 eV, which is within this method's error, so it may not be stable at all. In the study in r²SCAN, the last hole at a charge of +4 is bound hardly more deeply, if at all, than one that traps itself in the perfect crystal, which gains 0.97 eV with its self-interaction avoided. So it may belong or pass to the host, and that charge may not be stable. HSE06 often makes so wide a gap too narrow, by a few tenths of an eV or, in the widest, by over 2 eV, so levels may lie further from one edge or both than is given, and one just inside the true gap may be missed.", "The functionals r²SCAN, HSE06 and DD-RSH-CAM agree that this defect can turn positive (a donor level), but not on its charges: in r²SCAN and HSE06 it is stable at a charge of +4, +3, +2, +1 and 0; in DD-RSH-CAM at +4, +2, +1 and 0. A level counts here however deep it is, and needn't dope the crystal. Further charges may be stable in each. Of the levels that can be compared, (+2/+1) differs most: r²SCAN, HSE06 and DD-RSH-CAM put it 40%, 44% and 60% of the way up their gaps, and differ by 20% of the gap. These results aren't independent: each hybrid starts from r²SCAN's structures and spins and tries no other charge, and r²SCAN takes HSE06's band edges.", "Across a series of dopants between the atoms in this crystal, r²SCAN, HSE06 and DD-RSH-CAM mostly agree on the trend of the levels that all three give as values. Among 5 dopants, 20 pairs of those levels have the same charges and lie at least 5% of the gap apart in some functional, and all three put 18 of these pairs in the same order. That leaves out any level that one of them doesn't settle, on which they may agree less. On whether a dopant can turn positive, negative, both or neither anywhere in the gap, they agree for 5 of the 5 whose stable charges all three give."]}, "run_times": {"this_property": ["Our DFT code, r²SCAN single point (6 atoms, 108 k-points): 3 s on 4 vCPUs (AMD EPYC).", "Our DFT code, HSE06 single point with band energies (6 atoms, 64 k-points, bands at 4 k-points): 24 s on 16 vCPUs (Intel Xeon).", "Our DFT code, r²SCAN single point with band energies (6 atoms, 256 k-points, bands at 4 k-points): 3 s on 4 vCPUs (AMD EPYC).", "Our DFT code, r²SCAN DFPT Γ-point phonons, permittivity and Born charges with their ground state (6 atoms, 108 k-points, further k-points of its own for the field's response): 9 s on 4 vCPUs (AMD EPYC).", "pydefect, finite-size charge corrections, 39 runs: 2 to 3 s each on 4 vCPUs, summing to 91 s.", "Its runs, timed or not, include those on the perfect crystal, and the semilocal search for the defect's structures."]}}